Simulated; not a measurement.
{"formula": "PbEu(OH)2Br2", "space_group": "Cm", "property": "electric field gradients and quadrupole couplings", "method": {"name": "r²SCAN", "program": "dft", "known_error": "In our tests on 74 crystals, none a known magnet or with a U, 83 quadrupole couplings lay typically 10% from the measured ones, but small ones can be far off, and in four salts with nearly degenerate d orbitals Fe's Mössbauer splittings were mostly 1.6 to 3 times too large."}, "notes": ["The gradients are for atoms at rest. Vzz is the tensor's principal value of largest size. A coupling is the size of eQVzz/h, for the isotope's tabulated quadrupole moment Q (Stone, IAEA, INDC(NDS)-0833, 2021). A site's number counts its element's sites in the structure's order.", "Spin–orbit coupling is left out, which can move the gradients at and beside Pb and Eu. In our tests it moved some heavy elements' by next to nothing, and Bi's in Bi₂Se₃ by over half.", "We haven't compared a gradient at Eu with measurement, so the known error doesn't cover it.", "We haven't compared a gradient at Pb with measurement, so the known error doesn't cover it.", "The gradients are those of the magnetic state, whose order, uneven filling of the orbitals or slight distortion can give a site a gradient or an asymmetry that the structure's symmetry forbids. Where it makes a site's atoms differ, the largest is given. An NQR line leaves out the hyperfine field of that order, which would split it.", "Our tests had no ²H. Where water or a CH₃, NH₃ or NH₄ group turns, a measured coupling is an average, and can be far smaller.", "The remaining notes are on the crystal's structure and ground state.", "r²SCAN can make the volume of a compound of divalent Eu 5% too small.", "r²SCAN puts europium's filled 4f states too high, so the real gap may be much wider than r²SCAN's.", "With spin–orbit coupling a gap in r²SCAN is usually too narrow, so it needn't be nearer the real one than the gap without.", "r²SCAN can choose the wrong magnetic order, or give one to a crystal that really has none."], "caution": "Some of these results are doubtful; see the notes after them.", "values": {"sites": {"Pb": {"Vzz_1e21_V_per_m2": -17.3, "asymmetry": 0.9}, "Eu": {"Vzz_1e21_V_per_m2": 11.8, "asymmetry": 0.62, "isotope": "151Eu", "quadrupole_coupling_size_MHz": 259, "highest_NQR_line_MHz": 72.9}, "O1": {"Vzz_1e21_V_per_m2": 11.0, "asymmetry": 0.42, "isotope": "17O", "quadrupole_coupling_size_MHz": 6.79, "highest_NQR_line_MHz": 1.97}, "O2": {"Vzz_1e21_V_per_m2": 11.8, "asymmetry": 0.42, "isotope": "17O", "quadrupole_coupling_size_MHz": 7.29, "highest_NQR_line_MHz": 2.12}, "H1": {"Vzz_1e21_V_per_m2": 4.34, "asymmetry": 0.02, "isotope": "2H", "quadrupole_coupling_size_MHz": 0.3, "highest_NQR_line_MHz": 0.227}, "H2": {"Vzz_1e21_V_per_m2": 4.36, "asymmetry": 0.02, "isotope": "2H", "quadrupole_coupling_size_MHz": 0.301, "highest_NQR_line_MHz": 0.227}, "Br1": {"Vzz_1e21_V_per_m2": 4.74, "asymmetry": 0.73, "Vzz_axis": "along a", "isotope": "79Br", "quadrupole_coupling_size_MHz": 35.4, "highest_NQR_line_MHz": 19.2}, "Br2": {"Vzz_1e21_V_per_m2": 4.39, "asymmetry": 0.57, "Vzz_axis": "along a (towards a neighbouring Pb)", "isotope": "79Br", "quadrupole_coupling_size_MHz": 32.8, "highest_NQR_line_MHz": 17.2}}}, "structure": {"cell": {"a": 11.528, "b": 4.058, "c": 7.467, "beta": 118.53}, "sites": [["Pb", "2a", 0, 0, 0], ["Eu", "2a", 0.3469, 0, 0.4918], ["O", "2a", 0.3797, 0, 0.8469], ["O", "2a", 0.9731, 0, 0.6672], ["H", "2a", 0.0547, 0, 0.6601], ["H", "2a", 0.3071, 0, 0.8773], ["Br", "2a", 0.6197, 0, 0.4571], ["Br", "2a", 0.7632, 0, 0.1065]], "relaxed_in": "r²SCAN", "starting_structure": "a calculated one from the Open Quantum Materials Database"}, "ground_state": {"method": "r²SCAN", "program": "dft", "energy_above_hull_meV_per_atom": 0, "magnetic_order": "ferromagnetic", "kind_of_order_is_decided_in_this_method": false}, "notes_on_the_results": {"notes": ["By Löwdin's projections, Br1's p orbital along the axis of Vzz holds 1.79 electrons, and the two across it 1.84 each on average; Br2's p orbital along the axis of Vzz holds 1.77 electrons, and the two across it 1.84 each on average. These counts move charge from anions to cations, so they compare only between sites with like neighbours, and to about 0.03 electron. In our tests an imbalance of under 0.2 electron followed the gradient poorly.", "Where the asymmetry is near 1, Vzz's sign and axis say little.", "The remaining notes are on the crystal's structure and ground state.", "Going by its formulas, the lowest mixture of competing phases holds more trivalent Eu than the crystal does. r²SCAN binds that ion too weakly, and so puts the crystal too low against that mixture.", "The magnetic order is undecided, since the lowest states are too close to rank with confidence."]}, "run_times": {"this_property": ["r²SCAN single point with electric field gradients (8 atoms, 288 k-points, spin-polarised): 27 s on 16 vCPUs (Intel Xeon).", "r²SCAN single point (8 atoms, 288 k-points, spin-polarised): 32 s on 16 vCPUs (Intel Xeon).", "Together these used 16 vCPU-minutes."]}}